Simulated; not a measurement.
{"formula": "AlSb", "space_group": "F-43m", "property": "a dopant's or impurity's charge states, levels and formation energy", "of": {"defect": "Au on Al's site"}, "series": ["Guests on Al's site in AlSb (F-43m)", "Au on Al's site in different crystals"], "results": {"r²SCAN+rVV10": {"method": {"name": "r²SCAN+rVV10 supercell at one k-point, searched from several starting structures in PBEsol, corrected for its size, and set against HSE06's band edges, with the energies of the states that are stable or nearly so from a larger supercell of 128 atoms at four k-points", "program": "VASP 6.6.1 for the supercells and the alignment of the band edges, and our DFT code for the host's permittivities, gap in HSE06 and competing phases, with our own scripts for the search, the relaxations and the size correction", "known_error": "As it's run here, against 33 measured levels of 4d and 5d metals on a site (21 in Si or Ge), this method was 0.18 eV off on average, or 14% of the gap (35% at worst), and mostly too high, where guessing mid-gap is 26% off. Any that it didn't find in the gap (5) count as at its edge. That passed our mark. The tests of the method as it's run here weren't blind: the calculation, and our rules for which values count, were refined after results on those cases had been seen, though nothing was fitted to them. Formation energies were checked only for 8 interstitial 3d metals in Si, and were 0.43 eV (16%) from measured ones on average, and mostly too low.", "formation_energies": "They are VASP's, all raised by 0.10 eV, which is our DFT code's difference from it on single points at a charge of −1, each with its own elements. That is because VASP's PAW files here are lighter."}, "values": {"host_band_gap_in_HSE06_eV": 1.76, "stable_charges": [0, -1, -2], "further_charges_may_be_stable": true, "transition_levels": [{"charges": "0/-1", "above_valence_band_eV": 0.6, "below_conduction_band_eV": 1.16}, {"charges": "-1/-2", "above_valence_band_eV": 1.0, "below_conduction_band_eV": 0.76}], "formation_energy_with_fermi_level_at_valence_band_top_eV": {"0": 1.81, "-1": 2.41, "-2": 3.41}, "formation_energy_with_fermi_level_in_mid_gap_eV": 1.53, "growth_for_these_energies": {"favours_the_defect": "most", "chemical_potentials_from_elements_at_0_K_eV": {"Au": -0.42, "Al": -0.48}, "in_equilibrium_with": ["elemental Sb", "solid AuAl₂ from the Materials Project"]}, "unpaired_electrons": {"0": 2, "-1": 1, "-2": 0}, "capture_of_a_carrier": {"check_of_the_relaxation_energy": {"method": "r²SCAN+rVV10 in VASP, on its own structures, corrected for each cell's size", "in_the_first_supercell_at_one_k_point_eV": 0.1, "in_128_atoms_with_four_k_points_eV": 0.05, "note": "With those four the defect's level is a partly filled band, which can hide a real Jahn–Teller distortion, so that cell's value may itself be too low."}, "charge_before": -2, "captures": "hole", "zero_phonon_line_eV": 1.0, "relaxation_energy_eV": 0.1, "mean_phonon_energy_meV": 30, "huang_rhys_factor": 3.4, "classical_barrier_to_nonradiative_capture_eV": 1.99, "emission_peak_if_radiative_eV": 0.9, "emission_width_at_300_K_eV": 0.18}}, "bader_charges": {"method": "Bader's partition of r²SCAN+rVV10's density in our DFT code, on VASP's structures and spins, in units of e. They are usually much smaller than formal charges.", "by_the_cell's_charge": {"0": {"guest": -0.52, "atom_that_it_replaces": 1.84, "nearest_neighbours": [{"element": "Sb", "count": 4, "mean_charge": -1.27, "in_the_perfect_crystal": -1.84}]}, "−1": {"guest": -0.57, "atom_that_it_replaces": 1.84, "nearest_neighbours": [{"element": "Sb", "count": 4, "mean_charge": -1.37, "in_the_perfect_crystal": -1.84}]}, "−2": {"guest": -0.6, "atom_that_it_replaces": 1.84, "nearest_neighbours": [{"element": "Sb", "count": 4, "mean_charge": -1.47, "in_the_perfect_crystal": -1.84}]}}}, "second_code": {"method": "Our DFT code repeated the stable states in r²SCAN+rVV10 as single points on VASP's structures and spins, with its own PAW files and its own energies of the elements. It then searched each for a lower electronic state, with the spin free and the atoms held. The structures, the band edges, any change in a larger supercell and any hydrogen-like estimate are taken from the first calculation, so those aren't checked.", "levels_above_valence_band": {"(0/−1)": {"VASP_eV": 0.6, "dft_eV": 0.6, "difference_as_percent_of_the_gap": 0.3}, "(−1/−2)": {"VASP_eV": 1.0, "dft_eV": 1.01, "difference_as_percent_of_the_gap": 0.4}}, "formation_energy_from_the_elements_in_mid_gap": {"VASP_eV": 1.49, "dft_eV": 1.6, "difference_as_percent": 7.0}, "search_by_charge": {"0": "It found no state more than 0.05 eV lower.", "−1": "It found no state more than 0.05 eV lower.", "−2": "It found no state more than 0.05 eV lower."}}}, "HSE06": {"method": {"name": "HSE06 supercell at one k-point, with the atoms relaxed from where r²SCAN+rVV10 left them after a search in PBEsol, and corrected for its size, with r²SCAN+rVV10's changes of energy in a larger supercell of 128 atoms at four k-points", "program": "Our DFT code, after the semilocal runs in VASP 6.6.1, with our own scripts for the search, the relaxations and the size correction", "known_error": "As it's run here, against 33 measured levels of 4d and 5d metals on a site (21 in Si or Ge), this method was 0.12 eV off on average, or 10% of the gap (32% at worst), and mostly too high, where guessing mid-gap is 26% off. Any that it didn't find in the gap (6) count as at its edge. That passed our mark. The tests of the method as it's run here weren't blind: the calculation, and our rules for which values count, were refined after results on those cases had been seen, though nothing was fitted to them."}, "values": {"host_band_gap_eV": 1.76, "stable_charges": [0, -1, -2], "further_charges_may_be_stable": true, "transition_levels": [{"charges": "0/-1", "above_valence_band_eV": 0.45, "below_conduction_band_eV": 1.31}, {"charges": "-1/-2", "above_valence_band_eV": 0.83, "below_conduction_band_eV": 0.92}], "capture_of_a_carrier": {"check_of_the_relaxation_energy": {"method": "r²SCAN+rVV10 in VASP, on its own structures, corrected for each cell's size", "in_the_first_supercell_at_one_k_point_eV": 0.13, "in_128_atoms_with_four_k_points_eV": 0.1, "note": "With those four the defect's level is a partly filled band, which can hide a real Jahn–Teller distortion, so that cell's value may itself be too low."}, "charge_before": -1, "captures": "electron", "zero_phonon_line_eV": 0.92, "relaxation_energy_eV": 0.13, "mean_phonon_energy_meV": 32, "huang_rhys_factor": 4.1, "classical_barrier_to_nonradiative_capture_eV": 1.18, "emission_peak_if_radiative_eV": 0.79, "emission_width_at_300_K_eV": 0.21}}}, "DD-RSH-CAM": {"method": {"name": "DD-RSH-CAM supercell at one k-point, with the atoms relaxed from where r²SCAN+rVV10 left them after a search in PBEsol, and corrected for its size, with r²SCAN+rVV10's changes of energy in a larger supercell of 128 atoms at four k-points", "program": "Our DFT code, after the semilocal runs in VASP 6.6.1, with our own scripts for the search, the relaxations and the size correction", "known_error": "As it's run here, against 31 measured levels of 4d and 5d metals on a site (21 in Si or Ge), this method was 0.17 eV off on average, or 13% of the gap (32% at worst), and mostly too high, where guessing mid-gap is 25% off. Any that it didn't find in the gap (6) count as at its edge. That passed our mark. It gave no value for 2 more. The tests of the method as it's run here weren't blind: the calculation, and our rules for which values count, were refined after results on those cases had been seen, though nothing was fitted to them."}, "values": {"host_band_gap_eV": 1.79, "stable_charges": [0, -1, -2], "further_charges_may_be_stable": true, "transition_levels": [{"charges": "0/-1", "above_valence_band_eV": 0.49, "below_conduction_band_eV": 1.3}, {"charges": "-1/-2", "above_valence_band_eV": 0.86, "below_conduction_band_eV": 0.93}], "capture_of_a_carrier": {"check_of_the_relaxation_energy": {"method": "r²SCAN+rVV10 in VASP, on its own structures, corrected for each cell's size", "in_the_first_supercell_at_one_k_point_eV": 0.13, "in_128_atoms_with_four_k_points_eV": 0.1, "note": "With those four the defect's level is a partly filled band, which can hide a real Jahn–Teller distortion, so that cell's value may itself be too low."}, "charge_before": -1, "captures": "electron", "zero_phonon_line_eV": 0.93, "relaxation_energy_eV": 0.13, "mean_phonon_energy_meV": 32, "huang_rhys_factor": 4.1, "classical_barrier_to_nonradiative_capture_eV": 1.19, "emission_peak_if_radiative_eV": 0.8, "emission_width_at_300_K_eV": 0.21}}}}, "agreement": "The functionals r²SCAN+rVV10, HSE06 and DD-RSH-CAM agree that this defect can turn negative (an acceptor level), and that it is stable at a charge of 0, −1 and −2. A level counts here however deep it is, and needn't dope the crystal. Further charges may be stable in each. Of the levels that can be compared, (−1/−2) differs most: r²SCAN+rVV10, HSE06 and DD-RSH-CAM put it 57%, 47% and 48% of the way up their gaps, and differ by 10% of the gap. These results aren't independent: the hybrids start from r²SCAN+rVV10's structures and spins, or from each other's, and try no other charge, and r²SCAN+rVV10 takes HSE06's band edges.", "formation_energy_from_the_elements_in_mid_gap": {"about": "The guest comes from its element at 0 K, and any atom that it replaces returns to its own, so no compound limits their chemical potentials. The Fermi level is in the middle of HSE06's gap, and each method has its own lowest charge there. The elements have r²SCAN's structures and magnetic orders in each method, but for weak moments and moves worth under 0.05 eV, and any change that r²SCAN found in a larger supercell is added in each. Unless it's noted otherwise, the r²SCAN and rev-vdW-DF2 values are VASP's, shifted by our DFT code's difference from it on single points in r²SCAN. The HSE06 value comes from the same code and supercells as its levels, with no dispersion forces. The rev-vdW-DF2 value comes from single points in VASP on r²SCAN's structures and spins, at each charge within 0.5 eV of the lowest in r²SCAN. HSE06's and rev-vdW-DF2's formation energies haven't been checked against measurements. The charge in mid-gap is −1 in r²SCAN+rVV10, −2 in HSE06, −1 in rev-vdW-DF2.", "r²SCAN+rVV10": {"program": "VASP, shifted towards our DFT code", "charge": -1, "energy_eV": 1.6}, "HSE06": {"program": "our DFT code", "charge": -2, "energy_eV": 1.47, "by_charge_with_fermi_level_at_valence_band_top_eV": {"0": 1.94, "−1": 2.39, "−2": 3.22}}, "rev-vdW-DF2": {"program": "VASP, shifted towards our DFT code", "charge": -1, "energy_eV": 1.46}, "agreement": {"on_the_sign": "they agree", "spread_eV": 0.14, "spread_as_percent_of_the_mean_size": 9}}, "explaining_quantities": {"about": "These are for the first supercell, and the charges that came out stable, except those whose energy is only an estimate. Each functional relaxes from the last one's structure, and stops once it's predicted to gain under 8 meV more (16 in r²SCAN, after its first step), so distances may be a few hundredths of an Å off its own minimum, or still the last one's. One k-point can split bonds that should be equal, by as much as 6% for a soft centre in a narrow gap, and so a splitting of that size doesn't show a real distortion. A guest's move off its site may be false too. Orbitals are Kohn–Sham ones at the supercell's one k-point, which misses the band edges, and count from that functional's own valence-band top with no correction for the cell's charge, so they aren't transition levels. The nearest atoms needn't all be bonded.", "host_band_edges_on_r²SCAN+rVV10's_structure_with_the_mean_potentials_aligned": {"r²SCAN+rVV10": {"valence_band_top_eV": 0.0, "conduction_band_bottom_eV": 1.42}, "HSE06": {"valence_band_top_eV": -0.26, "conduction_band_bottom_eV": 1.49}}, "host_static_permittivity_in_r²SCAN_principal_values": [11.5, 11.5, 11.5], "r²SCAN+rVV10": {"moments_and_shares": "within VASP's atomic spheres", "nearest_atoms_of_the_replaced_atom_Å": {"Sb": [2.67, 2.67, 2.67, 2.67]}, "by_charge": {"0": {"nearest_atoms_Å": {"Sb": [2.65, 2.66, 2.73, 2.73]}, "guest_off_its_site_Å": 0.12, "largest_move_of_a_host_atom_Å": 0.12, "the_cell's_moment_μB": 2, "moment_on_the_guest_μB": 0.22, "highest_filled_orbital": {"eV": 0.15, "percent_on_the_guest": 14}, "lowest_empty_orbital": {"eV": 0.27, "percent_on_the_guest": 28}}, "-1": {"nearest_atoms_Å": {"Sb": [2.64, 2.65, 2.69, 2.69]}, "guest_off_its_site_Å": 0.07, "largest_move_of_a_host_atom_Å": 0.07, "the_cell's_moment_μB": 1, "moment_on_the_guest_μB": 0.12, "highest_filled_orbital": {"eV": 0.3, "percent_on_the_guest": 21}, "lowest_empty_orbital": {"eV": 0.62, "percent_on_the_guest": 26}}, "-2": {"nearest_atoms_Å": {"Sb": [2.64, 2.64, 2.66, 2.66]}, "guest_off_its_site_Å": 0.03, "largest_move_of_a_host_atom_Å": 0.07, "the_cell's_moment_μB": 0, "highest_filled_orbital": {"eV": 0.56, "percent_on_the_guest": 27}, "lowest_empty_orbital": {"eV": 1.8, "percent_on_the_guest": 1}}}}, "HSE06": {"moments_and_shares": "Hirshfeld's and Voronoi's, in our DFT code", "nearest_atoms_of_the_replaced_atom_Å": {"Sb": [2.67, 2.67, 2.67, 2.67]}, "by_charge": {"+1": {"is_settled": false, "nearest_atoms_Å": {"Sb": [2.65, 2.67, 2.75, 2.75]}, "guest_off_its_site_Å": 0.11, "largest_move_of_a_host_atom_Å": 0.13, "the_cell's_moment_μB": 1, "moment_on_the_guest_μB": 0.2, "highest_filled_orbital": {"eV": -0.14, "percent_on_the_guest": 15}, "lowest_empty_orbital": {"eV": 0.39, "percent_on_the_guest": 11}}, "0": {"nearest_atoms_Å": {"Sb": [2.65, 2.67, 2.75, 2.75]}, "guest_off_its_site_Å": 0.14, "largest_move_of_a_host_atom_Å": 0.13, "the_cell's_moment_μB": 2, "moment_on_the_guest_μB": 0.34, "highest_filled_orbital": {"eV": 0.08, "percent_on_the_guest": 8}, "lowest_empty_orbital": {"eV": 0.53, "percent_on_the_guest": 18}}, "-1": {"no_atom_moved_in_this_functional": true, "nearest_atoms_Å": {"Sb": [2.64, 2.65, 2.69, 2.69]}, "guest_off_its_site_Å": 0.07, "largest_move_of_a_host_atom_Å": 0.07, "the_cell's_moment_μB": 1, "moment_on_the_guest_μB": 0.17, "highest_filled_orbital": {"eV": 0.24, "percent_on_the_guest": 12}, "lowest_empty_orbital": {"eV": 0.86, "percent_on_the_guest": 18}}, "-2": {"no_atom_moved_in_this_functional": true, "nearest_atoms_Å": {"Sb": [2.64, 2.64, 2.66, 2.66]}, "guest_off_its_site_Å": 0.03, "largest_move_of_a_host_atom_Å": 0.07, "the_cell's_moment_μB": 0, "highest_filled_orbital": {"eV": 0.49, "percent_on_the_guest": 16}, "lowest_empty_orbital": {"eV": 2.15, "percent_on_the_guest": 0}}}}, "DD-RSH-CAM": {"moments_and_shares": "Hirshfeld's and Voronoi's, in our DFT code", "nearest_atoms_of_the_replaced_atom_Å": {"Sb": [2.67, 2.67, 2.67, 2.67]}, "by_charge": {"+1": {"is_settled": false, "nearest_atoms_Å": {"Sb": [2.66, 2.68, 2.75, 2.76]}, "guest_off_its_site_Å": 0.1, "largest_move_of_a_host_atom_Å": 0.13, "the_cell's_moment_μB": 1, "moment_on_the_guest_μB": 0.19, "highest_filled_orbital": {"eV": -0.13, "percent_on_the_guest": 14}, "lowest_empty_orbital": {"eV": 0.51, "percent_on_the_guest": 16}}, "0": {"nearest_atoms_Å": {"Sb": [2.66, 2.67, 2.75, 2.75]}, "guest_off_its_site_Å": 0.13, "largest_move_of_a_host_atom_Å": 0.13, "the_cell's_moment_μB": 2, "moment_on_the_guest_μB": 0.31, "highest_filled_orbital": {"eV": 0.08, "percent_on_the_guest": 7}, "lowest_empty_orbital": {"eV": 0.62, "percent_on_the_guest": 17}}, "-1": {"no_atom_moved_in_this_functional": true, "nearest_atoms_Å": {"Sb": [2.64, 2.65, 2.69, 2.69]}, "guest_off_its_site_Å": 0.07, "largest_move_of_a_host_atom_Å": 0.07, "the_cell's_moment_μB": 1, "moment_on_the_guest_μB": 0.16, "highest_filled_orbital": {"eV": 0.23, "percent_on_the_guest": 11}, "lowest_empty_orbital": {"eV": 0.94, "percent_on_the_guest": 16}}, "-2": {"no_atom_moved_in_this_functional": true, "nearest_atoms_Å": {"Sb": [2.64, 2.64, 2.66, 2.66]}, "guest_off_its_site_Å": 0.03, "largest_move_of_a_host_atom_Å": 0.07, "the_cell's_moment_μB": 0, "highest_filled_orbital": {"eV": 0.47, "percent_on_the_guest": 15}, "lowest_empty_orbital": {"eV": 2.18, "percent_on_the_guest": 0}}}}}, "structure": {"host": {"relaxed_in": "r²SCAN+rVV10", "relaxed_by": "our DFT code", "cell": {"a": 6.158}, "sites": [["Al", "4a", 0, 0, 0], ["Sb", "4c", 0.25, 0.25, 0.25]], "starting_structure": "a measured one from the Crystallography Open Database"}, "defect_in_r²SCAN+rVV10": {"supercell_vectors_Å": [[9.237, 0.0, -9.237], [0.0, 9.237, -9.237], [9.237, 9.237, 0.0]], "the_16_nearest_atoms_from_the_guest_by_charge_Å": {"0": [["Sb", 1.6, 1.37, 1.6], ["Sb", -1.62, 1.35, -1.62], ["Sb", 1.52, -1.64, -1.56], ["Sb", -1.56, -1.64, 1.53], ["Al", 3.07, 2.93, 0.02], ["Al", -3.08, 2.92, -0.02], ["Al", 0.02, 2.93, 3.08], ["Al", -0.03, 2.93, -3.09], ["Al", 3.08, -0.09, -3.09], ["Al", -3.09, -0.09, 3.08], ["Al", 3.11, -0.14, 3.11], ["Al", 3.06, -3.17, 0.0], ["Al", 0.0, -3.17, 3.06], ["Al", -3.09, -3.17, -0.02], ["Al", -0.02, -3.18, -3.09], ["Al", -3.14, -0.15, -3.14]], "-1": [["Sb", 1.55, 1.47, 1.56], ["Sb", -1.55, 1.47, -1.56], ["Sb", -1.5, -1.65, 1.51], ["Sb", 1.5, -1.65, -1.51], ["Al", 3.03, -0.07, -3.04], ["Al", -3.04, -0.07, 3.04], ["Al", 3.06, 3.01, 0.05], ["Al", 0.04, 3.01, 3.07], ["Al", -3.07, 3.01, -0.05], ["Al", -0.05, 3.02, -3.07], ["Al", -3.07, -0.03, -3.07], ["Al", 3.07, -0.04, 3.07], ["Al", 3.07, -3.15, 0.0], ["Al", -3.07, -3.15, 0.01], ["Al", 0.0, -3.15, -3.07], ["Al", 0.0, -3.15, 3.08]], "-2": [["Sb", -1.53, 1.52, -1.53], ["Sb", 1.54, 1.51, 1.54], ["Sb", -1.52, -1.54, 1.54], ["Sb", 1.54, -1.54, -1.52], ["Al", -3.04, 0.02, -3.04], ["Al", -3.04, 3.05, -0.03], ["Al", -0.03, 3.04, -3.05], ["Al", 0.05, 3.03, 3.07], ["Al", 3.07, 3.03, 0.05], ["Al", 3.06, 0.03, 3.06], ["Al", -3.04, -3.08, 0.07], ["Al", 0.07, -3.08, -3.05], ["Al", 3.09, -0.07, -3.05], ["Al", -3.05, -0.07, 3.09], ["Al", -0.04, -3.08, 3.07], ["Al", 3.07, -3.07, -0.04]]}}}, "notes": {"on all the methods": ["Charges from +2 to −2 were calculated, in a supercell of 54 atoms whose images lie 13.1 Å apart. There, at one mean-value k-point, away from Γ, VASP relaxed 43 defect structures with PBEsol, and then, with r²SCAN+rVV10, the best at each charge that the defect held. A relaxation stops, often at its first step in the second functional, once it is predicted to gain under 4 meV more in the first or 8 meV in the second (16 after its first step), and that gain is counted. One that runs out of steps may have up to 50 meV left. The size correction (after Kumagai and Oba) uses a static permittivity of 11.5. Of the structures in PBEsol, 28 began from random distortions, at charges of +2, +1, 0, −1 and −2. Where PBEsol left other forms near the best there, the lowest few were relaxed in r²SCAN+rVV10 too. That stage found no clearly lower state that is counted.", "An electron that might trap itself beside it wasn't sought.", "Only the nearest neighbours are listed, so longer bonds may be left out.", "Every value leaves out spin–orbit coupling, which in r²SCAN+rVV10 narrows the host's gap by 0.21 eV (14%). It is strong in the 5d shell of Au, so any level or spin that involves that shell is less sure.", "The host was relaxed with its symmetry kept. On a coarser k-mesh that both codes took, VASP's gap with the supercell's PAW files differs from our DFT code's in HSE06 by +0.052 eV (+3.0%), and in DD-RSH-CAM by +0.204 eV (+11.4%). The conduction-band bottom is set by our DFT code's gap, so depths below it from VASP's cells would change by as much against VASP's own.", "DD-RSH-CAM's share of exact exchange comes from the electronic permittivity in r²SCAN, and wasn't made self-consistent. Fitted to the screening in the random-phase approximation on r²SCAN's bands, its inverse range is 1.14 Å⁻¹.", "The search can still miss a lower structure. In 91 settled defects of a random sample, twelve further random starting structures at each charge that they held lowered the least energy at some Fermi level by over 0.1 eV in 11, in r²SCAN's first supercell. The median of those falls was 0.4 eV (17% of the gap), and the largest 1.9 eV. Counting unstable charges too, 27 of 424 states fell by over 0.1 eV. This record's values include no such further random structures.", "To scale any error here, 0.1 eV is 5.7% of this crystal's gap in HSE06. The tests and other runs of ours that the methods' notes cite mostly used earlier builds of the programs."], "on r²SCAN+rVV10": ["Aligned by the mean electrostatic potential, HSE06's valence-band top lies 0.26 eV below r²SCAN+rVV10's, and its conduction-band bottom 0.07 eV above r²SCAN+rVV10's, whose gap is 1.42 eV with the supercell's settings. Unless it is said below, a deep level stays put while those edges move, so its depth changes by that edge's shift.", "With r²SCAN+rVV10, VASP also relaxed the states that are stable or nearly so in a larger supercell, of 128 atoms whose images lie 17.4 Å apart, and corrected them likewise. That changed their energies by +0.07 eV at +2, +0.18 eV at +1, +0.13 eV at 0, +0.13 eV at −1 and −0.06 eV at −2. In that cell they and the perfect crystal were last relaxed with four k-points in place of one, which by itself changed their energies by up to 0.06 eV, except that a state with a trapped or a widely spread carrier kept one, and takes that change from a state without it. The results include those changes, while the structures and the relaxation that follows a capture are the first cell's. Any other charge takes the change of the nearest one that was repeated. Counting from the valence-band top, the first cell alone gave (0/−1) at 0.59 eV; (−1/−2) at 1.19 eV. A still larger cell might move (−1/−2) and the formation energy by up to as much again, either way.", "No positive state was found to be stable in the gap (though the crossing (+2/0) lies only 0.12 eV inside the valence band).", "At a charge of 0, with two unpaired electrons and 62% of the atoms' spin on one Au and three Sb, it has 4 Sb at 2.65 to 2.73 Å, where Al had 4 Sb at 2.67 Å. At a charge of −1, with one unpaired electron and 71% of the atoms' spin on one Au and three Sb, it has 4 Sb at 2.64 to 2.69 Å, where Al had 4 Sb at 2.67 Å. At a charge of −2, it has 4 Sb at 2.65 Å, where Al had 4 Sb at 2.67 Å.", "At a charge of −2 the defect can capture a hole from the valence-band top, which frees 1.00 eV. The atoms then move, by 2.3 amu^½ Å in mass-weighted distance, and give 0.10 eV to phonons, so the emission peaks at 0.90 eV. By the forces that set off that motion, the phonons' mean energy is 30 meV, and so the Huang–Rhys factor is 3.4. That makes the band 0.13 eV wide at half its height in the cold, and 0.18 eV at 300 K. The two states' parabolas cross 2.0 eV up, which is the classical barrier to capture without light. Any error in HSE06's gap passes into these energies. Stiff modes rule the phonons' mean energy, so the Huang–Rhys factor is a lower bound. This isn't the light of a transition within Au's own d or f shells, which wasn't calculated. In our tests of an earlier version of this method in GaN, emission peaks were 0.15 to 0.9 eV too low, or 4 to 26% of its gap.", "Where Au has a partly filled d or f shell, its levels are less sure, since r²SCAN misplaces such a shell.", "These numbers aren't settled, and are only for information. With the Fermi level at the valence-band top, the formation energy came out at 2.05 eV at a charge of +2 and 2.05 eV at +1.", "With the Fermi level less than 0.05 eV below the conduction-band bottom its energy is below zero, so it would form until it had pushed the Fermi level back.", "The chemical potentials rest on energies at 0 K in r²SCAN+rVV10, by our DFT code, of the elements, the host and any competing phases, each relaxed within its symmetry and searched for lower magnetic states in small cells. Those phases were picked from lists of known and predicted crystals by earlier calculations and learned potentials' estimates, so one may have been missed. Unmeasured cells that seem to be only the host with a little of the guest weren't counted."], "on HSE06": ["Our DFT code then relaxed the perfect cell and five of the defect's structures in HSE06, on the same lattice but without dispersion forces. The perfect cell's atoms hardly moved. The valence-band top is the perfect cell's highest level, moved by HSE06's step from its k-point to the true top, and the gap of 1.8 eV is HSE06's by our DFT code.", "A carrier is widely spread in the hybrid. In so small a cell such a hole's exchange with itself and the size correction tend to make its level too deep, and it may really be shallow. The levels beside a charge of +1 aren't settled.", "A charge of +1 isn't counted, since its last carriers are probably the band's own, which only so small a cell holds near the defect.", "At each structure's end our DFT code searched for a lower electronic state, with the net spin free. The atoms were held in that search, so it can miss a state that is lower only once they have moved. For the states that count it found none more than 0.03 eV lower.", "With r²SCAN+rVV10, VASP also relaxed the states that are stable or nearly so in a larger supercell, of 128 atoms whose images lie 17.4 Å apart, and corrected them likewise. That changed their energies by +0.07 eV at +2, +0.18 eV at +1, +0.13 eV at 0, +0.13 eV at −1 and −0.06 eV at −2. In that cell they and the perfect crystal were last relaxed with four k-points in place of one, which by itself changed their energies by up to 0.06 eV, except that a state with a trapped or a widely spread carrier kept one, and takes that change from a state without it. HSE06 wasn't run in that cell, and its energies at those charges are given the same changes. A still larger cell might move a level by up to as much again, either way. Any other charge takes the change of the nearest one that was repeated.", "As the Fermi level rises through the gap, the defect's charge seems to go from +1 to 0, then −1, then −2. (+1/0) isn't settled, and came out 0.06 eV above the valence-band top and 1.69 eV below the conduction-band bottom. (0/−1) lies 0.45 eV above the valence-band top and 1.31 eV below the conduction-band bottom. (−1/−2) lies 0.83 eV above the valence-band top and 0.92 eV below the conduction-band bottom.", "Counting from the valence-band top, the study from r²SCAN+rVV10's energies, in the same gap, has (0/−1) at 0.60 eV; (−1/−2) at 1.00 eV.", "At a charge of 0, with two unpaired electrons and 58% of the atoms' spin on one Au and three Sb, it has 4 Sb at 2.65 to 2.75 Å, where Al had 4 Sb at 2.67 Å. At a charge of +1, with one unpaired electron and 60% of the atoms' spin on one Au and three Sb, it has 4 Sb at 2.65 to 2.75 Å, where Al had 4 Sb at 2.67 Å. At a charge of −1, with one unpaired electron and 59% of the atoms' spin on two Sb and one Au, it has 4 Sb at 2.64 to 2.69 Å, where Al had 4 Sb at 2.67 Å. At a charge of −2, it has 4 Sb at 2.65 Å, where Al had 4 Sb at 2.67 Å.", "The defect's own relaxation in HSE06 gained 0.03 eV at +2, 0.03 eV at +1, 0.00 eV at 0, 0.00 eV at −1 and 0.00 eV at −2. At a charge of +1 a carrier has a wide orbital, which in so small a cell gains up to 0.08 eV too much by exchange with itself, so it may be bound that much less.", "At a charge of −1 the defect can capture an electron from the conduction-band bottom, which frees 0.92 eV. The atoms then move, by 2.3 amu^½ Å in mass-weighted distance, and give 0.13 eV to phonons, so the emission peaks at 0.79 eV. Of that relaxation, 0.03 eV is the correction for the cell's size, mostly for the ions' polarisation beyond it. The motion and its forces are only those within the cell. By the forces that set off that motion, the phonons' mean energy is 32 meV, and so the Huang–Rhys factor is 4.1. That makes the band 0.15 eV wide at half its height in the cold, and 0.21 eV at 300 K. The two states' parabolas cross 1.2 eV up, which is the classical barrier to capture without light. Any error in HSE06's gap passes into these energies. Stiff modes rule the phonons' mean energy, so the Huang–Rhys factor is a lower bound. This isn't the light of a transition within Au's own d or f shells, which wasn't calculated. This hybrid's light, as it's calculated here, wasn't checked against measurement.", "Where Au has a partly filled d or f shell, its levels are less sure, since its starting structures and spins come from semilocal functionals, and a hybrid too can misplace such a shell.", "The search can miss holes that are trapped on separate anions, and the hybrid was given a further start for them only where its notes say so, on one choice of atoms. So a state with several holes may lie lower than any here, by some tenths of an eV or more, which would move or add levels on the valence band's side."], "on DD-RSH-CAM": ["Our DFT code then relaxed the perfect cell and five of the defect's structures in DD-RSH-CAM, on the same lattice but without dispersion forces. The perfect cell's atoms hardly moved. The valence-band top is the perfect cell's highest level, moved by DD-RSH-CAM's step from its k-point to the true top, and the gap of 1.8 eV is DD-RSH-CAM's by our DFT code. DD-RSH-CAM's share of exact exchange falls from 100% at short range to 10% at long range, which is the inverse of the crystal's electronic permittivity, and is half way between at 0.4 Å.", "A carrier is widely spread in the hybrid. In so small a cell such a hole's exchange with itself and the size correction tend to make its level too deep, and it may really be shallow. The levels beside a charge of +1 aren't settled.", "A charge of +1 isn't counted, since its last carriers are probably the band's own, which only so small a cell holds near the defect.", "At each structure's end our DFT code searched for a lower electronic state, with the net spin free. The atoms were held in that search, so it can miss a state that is lower only once they have moved. For the states that count it found none more than 0.03 eV lower.", "With r²SCAN+rVV10, VASP also relaxed the states that are stable or nearly so in a larger supercell, of 128 atoms whose images lie 17.4 Å apart, and corrected them likewise. That changed their energies by +0.07 eV at +2, +0.18 eV at +1, +0.13 eV at 0, +0.13 eV at −1 and −0.06 eV at −2. In that cell they and the perfect crystal were last relaxed with four k-points in place of one, which by itself changed their energies by up to 0.06 eV, except that a state with a trapped or a widely spread carrier kept one, and takes that change from a state without it. DD-RSH-CAM wasn't run in that cell, and its energies at those charges are given the same changes. A still larger cell might move a level by up to as much again, either way. Any other charge takes the change of the nearest one that was repeated.", "As the Fermi level rises through the gap, the defect's charge seems to go from +1 to 0, then −1, then −2. (+1/0) isn't settled, and came out 0.13 eV above the valence-band top and 1.66 eV below the conduction-band bottom. (0/−1) lies 0.49 eV above the valence-band top and 1.30 eV below the conduction-band bottom. (−1/−2) lies 0.86 eV above the valence-band top and 0.93 eV below the conduction-band bottom.", "Counting from the valence-band top, the study from r²SCAN+rVV10's energies, in HSE06's gap of 1.8 eV, has (0/−1) at 0.60 eV; (−1/−2) at 1.00 eV. That puts (0/−1) 1.16 eV and (−1/−2) 0.76 eV below HSE06's conduction-band bottom.", "At a charge of 0, with two unpaired electrons and 57% of the atoms' spin on three Sb and one Au, it has 4 Sb at 2.66 to 2.75 Å, where Al had 4 Sb at 2.67 Å. At a charge of +1, with one unpaired electron and 66% of the atoms' spin on one Au and four Sb, it has 4 Sb at 2.66 to 2.76 Å, where Al had 4 Sb at 2.67 Å. At a charge of −1, with one unpaired electron and 57% of the atoms' spin on two Sb and one Au, it has 4 Sb at 2.64 to 2.69 Å, where Al had 4 Sb at 2.67 Å. At a charge of −2, it has 4 Sb at 2.65 Å, where Al had 4 Sb at 2.67 Å.", "The defect's own relaxation in DD-RSH-CAM gained 0.04 eV at +2, 0.03 eV at +1, 0.01 eV at 0, 0.00 eV at −1 and 0.00 eV at −2. At a charge of +1 a carrier has a wide orbital, which in so small a cell gains up to 0.16 eV too much by exchange with itself, so it may be bound that much less.", "At a charge of −1 the defect can capture an electron from the conduction-band bottom, which frees 0.93 eV. The atoms then move, by 2.3 amu^½ Å in mass-weighted distance, and give 0.13 eV to phonons, so the emission peaks at 0.80 eV. Of that relaxation, 0.03 eV is the correction for the cell's size, mostly for the ions' polarisation beyond it. The motion and its forces are only those within the cell. By the forces that set off that motion, the phonons' mean energy is 32 meV, and so the Huang–Rhys factor is 4.1. That makes the band 0.15 eV wide at half its height in the cold, and 0.21 eV at 300 K. The two states' parabolas cross 1.2 eV up, which is the classical barrier to capture without light. Any error in DD-RSH-CAM's gap passes into these energies. Stiff modes rule the phonons' mean energy, so the Huang–Rhys factor is a lower bound. This isn't the light of a transition within Au's own d or f shells, which wasn't calculated. This hybrid's light, as it's calculated here, wasn't checked against measurement.", "Where Au has a partly filled d or f shell, its levels are less sure, since its starting structures and spins come from semilocal functionals, and a hybrid too can misplace such a shell.", "The search can miss holes that are trapped on separate anions, and the hybrid was given a further start for them only where its notes say so, on one choice of atoms. So a state with several holes may lie lower than any here, by some tenths of an eV or more, which would move or add levels on the valence band's side."]}, "run_times": ["HSE06 single point, with a search for lower states, in our DFT code (54 atoms): 14 s on one H200.", "HSE06 relaxation, with a search for lower states, in our DFT code (54 atoms): 13 s on one H200.", "HSE06 band edges of the host in our DFT code (2 atoms): 6 s on 16 vCPUs (AMD EPYC).", "HSE06 relaxation, with a search for lower states, in our DFT code, 5 runs (54 atoms): 297 to 1,477 s each on 8 vCPUs (AMD EPYC, Intel Xeon).", "DD-RSH-CAM single point, with a search for lower states, in our DFT code (54 atoms): 16 s on one H200.", "DD-RSH-CAM relaxation, with a search for lower states, in our DFT code (54 atoms): 10 s on one H200.", "DD-RSH-CAM band edges of the host in our DFT code (2 atoms): 7 s on 16 vCPUs (AMD EPYC).", "DD-RSH-CAM relaxation, with a search for lower states, in our DFT code, 5 runs (54 atoms): 282 to 2,203 s each on 8 vCPUs (AMD EPYC, Intel Xeon).", "HSE06 single point, with a search for lower states, in our DFT code (54 atoms): 213 s on 8 vCPUs (Intel Xeon).", "DD-RSH-CAM single point, with a search for lower states, in our DFT code (54 atoms): 147 s on 8 vCPUs (AMD EPYC).", "HSE06 single point of a reference in our DFT code, 2 runs (1 atoms): 9 s each on 8 vCPUs (AMD EPYC).", "r²SCAN+rVV10 single point, with a search for lower states, in our DFT code, 4 runs (54 atoms): 72 to 300 s each on 8 vCPUs (AMD EPYC, Intel Xeon).", "r²SCAN+rVV10 single point of a reference in our DFT code, 2 runs (1 atoms): 4 to 5 s each on 8 vCPUs (AMD EPYC)."]}